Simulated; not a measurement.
{"formula": "Hf5TaC6", "space_group": "C2/m", "property": "pair of antisites", "of": {"defect": "Hf and Ta on each other's sites", "charge": 0}, "method": {"name": "r²SCAN supercell, relaxed in a fixed cell", "program": "dft", "known_error": "It wasn't checked against measurement; in our tests larger cells changed it by up to 0.52 eV, and may change it by more where the two atoms aren't neighbours or leave their sites."}, "notes": ["Two nearby atoms of unlike elements, from among Hf and Ta, were exchanged in a supercell of 72 atoms that repeats every 9.8 Å, and all atoms were relaxed in the fixed cell.", "An element's sites are numbered in the order in which the structure lists them.", "The values leave out spin–orbit coupling."], "structure": {"cell": {"a": 5.642, "b": 9.77, "c": 5.64, "beta": 109.48}, "sites": [["Hf", "2a", 0, 0, 0], ["Hf", "4g", 0, 0.333, 0], ["Hf", "4h", 0, 0.1665, 0.5], ["Ta", "2d", 0, 0.5, 0.5], ["C", "4i", 0.2545, 0, 0.7464], ["C", "8j", 0.2459, 0.3361, 0.7461]], "relaxed_in": "r²SCAN", "starting_structure": "a calculated one from the Alexandria database"}, "values": {"energy_to_exchange_two_nearby_atoms_eV": 0.08}, "ground_state": {"method": "r²SCAN", "program": "dft", "energy_above_hull_meV_per_atom": 0, "magnetic_order": "none"}, "notes_on_the_results": {"notes": ["The cheapest pair is Hf3–Ta (3.26 Å), whose exchange takes 0.08 eV.", "The mean distance to the atoms that were nearest to each site goes from 2.30 to 2.26 Å with Ta on Hf3's site (6 C) and from 2.27 to 2.31 Å with Hf on Ta's site (6 C).", "A learned potential (PET-OMat) gave DFT its first guesses, and found no other low minimum by pushing the atoms around this pair, leaving aside any in which it goes back. Also relaxed: Hf2–Ta (3.26 Å), 0.06 eV higher; Hf1–Ta (3.26 Å), 0.06 eV higher."]}, "run_times": {"this_property": ["The learned potential PET-OMat, relaxations of a supercell with an antisite pair (72 atoms, 3 defect positions): 25 s on 16 vCPUs (AMD EPYC).", "r²SCAN relaxation in a fixed cell, 2 runs (72 atoms, 3×3×3 k-mesh, 4 steps): 7 s each on one H100 GPU.", "r²SCAN relaxation in a fixed cell, 2 runs (72 atoms, 3×3×3 k-mesh, 4 steps): 66 to 92 s each on 16 vCPUs (Intel Xeon).", "r²SCAN single point, 4 runs (72 atoms): from 2.1 min (3×3×3 k-mesh, spin-polarised) to 4.1 min (180 k-points) on 16 vCPUs (AMD EPYC), summing to 12 min.", "r²SCAN single point, 3 runs (72 atoms): from 8 s (3×3×3 k-mesh, spin-polarised) to 14 s (180 k-points) on one H100 GPU, summing to 29 s.", "r²SCAN single point, 2 runs (72 atoms, 3×3×3 k-mesh, spin-polarised): 3.8 to 6.6 min each on 4 vCPUs (AMD EPYC).", "r²SCAN single point, 2 runs (12 atoms): 11 s (162 k-points) and 3.1 min (1,080 k-points) on 4 vCPUs (AMD EPYC).", "Together these used 4.8 vCPU-hours and 43 s of an H100.", "Its runs, timed or not, include those on the perfect crystal."]}}